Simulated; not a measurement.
{"formula": "C19H15BBrNO2", "space_group": "P-1", "property": "refractive index and optical absorption", "method": {"name": "r²SCAN+rVV10 by independent particles, moved to HSE06's gap, without excitons, local fields, phonons or spin–orbit coupling", "program": "dft", "known_error": "In our tests on three crystals of molecules or rare-gas atoms the refractive index was 6 to 9% too high, partly because their relaxed cells are denser than the measured ones."}, "notes": ["Local fields, which are strong in a molecule or a molecular ion, would lower the index most along its bonds, and can halve the birefringence, though they hardly changed a carbonate's.", "The onsets rest on HSE06's gap, which is too narrow in such crystals, and leave out excitons, which lower a real edge and so take back much of that error, or reverse it. In our two tests, that gap lay 0.3 and 0.4 eV above the measured edge of absorption.", "Coordinates of k are in the reciprocal axes of the conventional cell.", "The remaining notes are on the crystal's structure and ground state.", "In a crystal of molecules, the gap in r²SCAN+rVV10 was typically 35 to 45% narrower than by G₀W₀ in our tests."], "values": {"refractive_index_at_long_wavelengths": 1.9, "electronic_permittivity": 3.61, "refractive_index_at_589_nm": 2.02, "refractive_index_at_589_nm_by_polarisation": {"at 18° from a": 1.77, "nearly perpendicular to the ac plane": 1.98, "at 29° from c": 2.28}, "birefringence_at_long_wavelengths": 0.38, "birefringence_at_589_nm": 0.508, "abbe_number": null, "onset_of_direct_absorption_at_1_per_μm_eV": 2.74, "onset_above_band_gap_eV": 0.0, "onset_of_direct_absorption_at_10_per_μm_eV": 2.77, "direct_absorption_at_589_nm_per_μm": 0, "efficiency_of_an_ideal_solar_cell_0.5_μm_thick_by_direct_absorption_percent": 8.1}, "structure": {"cell": {"a": 7.051, "b": 10.887, "c": 11.513, "alpha": 108.62, "beta": 104.13, "gamma": 96.96}, "sites": [["C", "2i", 0.0017, 0.0159, 0.3394], ["C", "2i", 0.031, 0.1538, 0.1764], ["C", "2i", 0.0454, 0.3492, 0.7864], ["C", "2i", 0.0653, 0.4848, 0.8011], ["C", "2i", 0.1099, 0.8273, 0.7571], ["C", "2i", 0.1219, 0.8968, 0.676], ["C", "2i", 0.1349, 0.3125, 0.886], ["C", "2i", 0.141, -0.0009, 0.2718], ["C", "2i", 0.1745, 0.5815, 0.916], ["C", "2i", 0.1588, 0.0668, 0.1888], ["C", "2i", 0.2488, 0.4101, 0.0064], ["C", "2i", 0.2688, 0.5475, 0.0217], ["C", "2i", 0.3157, 0.3492, 0.5437], ["C", "2i", 0.3389, 0.4872, 0.5687], ["C", "2i", 0.381, 0.6426, 0.1406], ["C", "2i", 0.4087, 0.3052, 0.6368], ["C", "2i", 0.446, 0.4633, 0.2162], ["C", "2i", 0.4717, 0.6032, 0.2404], ["C", "2i", 0.4565, 0.5786, 0.6845], ["H", "2i", 0.0064, 0.4887, 0.2795], ["H", "2i", 0.0416, 0.7259, 0.3057], ["H", "2i", -0.0116, 0.9608, 0.4014], ["H", "2i", 0.0403, 0.2076, 0.1125], ["H", "2i", 0.1218, 0.2091, 0.8755], ["H", "2i", 0.2089, 0.7605, 0.7683], ["H", "2i", 0.1932, 0.6862, 0.9306], ["H", "2i", 0.2371, 0.9303, 0.2827], ["H", "2i", 0.2253, 0.2791, 0.4501], ["H", "2i", 0.2653, 0.5209, 0.4938], ["H", "2i", 0.3461, 0.2143, 0.0742], ["H", "2i", 0.3979, 0.7473, 0.1542], ["H", "2i", 0.3909, 0.1996, 0.6194], ["H", "2i", 0.4711, 0.9112, 0.0432], ["H", "2i", 0.4783, 0.684, 0.7023], ["B", "2i", 0.3112, 0.0388, 0.1089], ["O", "2i", 0.3769, 0.924, 0.0945], ["O", "2i", 0.3767, 0.1224, 0.0533], ["N", "2i", 0.3361, 0.3712, 0.1023], ["Br", "2i", 0.3087, 0.8683, 0.5802]], "relaxed_in": "r²SCAN+rVV10", "starting_structure": "a measured one from the Crystallography Open Database"}, "ground_state": {"method": "r²SCAN+rVV10", "program": "dft", "energy_above_hull_meV_per_atom": 212, "magnetic_order": "none"}, "notes_on_the_results": {"notes": ["Every transition is moved up by 0.59 eV, which makes the least direct gap 2.74 eV, as in HSE06. That is also its band gap, to within 0.02 eV.", "The transition across r²SCAN+rVV10's least direct gap, at the zone-boundary point k = (0.5, −0.5, 0), is weak: its Kane energy 2|p|²/m is 0.55 eV, as a mean over polarisations. The first transition at that point whose mean Kane energy is 1 eV or more lies 1.27 eV higher. But absorption is strong just above that gap, so the transition across the least direct gap doesn't describe the edge.", "Some polarisation reaches 1 per μm at 2.74 eV, and each has done so by 3.68 eV. But they don't all reach it at once until 4.28 eV.", "Up to 10 eV, the mean ε₂, smoothed by 0.1 eV, has peaks of 1.1 at 2.8 eV, 3.0 at 4.0 eV, 4.4 at 4.6 eV and 3.5 at 5.6 eV.", "The mean index rises by 0.1588 from 656 to 486 nm, for an Abbe number of 6.4, which doesn't count, since the crystal absorbs at or near those wavelengths.", "Sunlight (AM1.5G) offers 3.7 mA/cm² above the band gap of 2.73 eV, of which a film 500 nm thick on a mirror, with no reflection at its front, absorbs 3.6. With only the radiative loss of a perfect absorber with that gap, a film's efficiency would be 8.1%.", "The remaining notes are on the crystal's structure and ground state.", "Its volume ends 7% smaller than in the measured structure from which it began. The calculation leaves out thermal and zero-point expansion."]}, "run_times": {"this_property": ["HSE06 single point with band energies (78 atoms, 12 k-points, bands at 6 k-points): 58 s on 32 vCPUs (Intel Xeon).", "r²SCAN+rVV10 single point with independent-particle optics (78 atoms, 36 k-points, 308 bands, k·p interpolation between the k-points): 93 s on 16 vCPUs (Intel Xeon).", "r²SCAN+rVV10 single point with independent-particle optics (78 atoms, 36 k-points, 1 k-point for the optics, 101 empty bands): 62 s on 16 vCPUs (Intel Xeon).", "Together these used 72 vCPU-minutes."]}}